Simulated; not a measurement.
{"formula": "TaBe12", "space_group": "I4/mmm", "property": "electric field gradients and quadrupole couplings", "method": {"name": "r²SCAN", "program": "dft", "known_error": "In our tests on 74 crystals, 83 quadrupole couplings of various elements lay typically 10% from the measured ones, and within 25% four times in five, though small ones can be far off."}, "notes": ["The gradients are for atoms at rest. Vzz is the tensor's principal value of largest size. A coupling is the size of eQVzz/h, for the isotope's tabulated quadrupole moment Q (Stone, IAEA, INDC(NDS)-0833, 2021). A site's number counts its element's sites in the structure's order.", "Spin–orbit coupling is left out, which can move the gradients at and beside Ta. In our tests it moved some heavy elements' by next to nothing, and Bi's in Bi₂Se₃ by over half."], "caution": "Some of these results are doubtful; see the notes after them.", "values": {"sites": {"Ta": {"Vzz_1e21_V_per_m2": -5.68, "asymmetry": 0.0, "isotope": "181Ta", "quadrupole_coupling_size_MHz": 435, "highest_NQR_line_MHz": 93.2}, "Be1": {"Vzz_1e21_V_per_m2": 0.15, "asymmetry": 0.53, "Vzz_axis": "at right angles to c", "isotope": "9Be", "quadrupole_coupling_size_MHz": 0.193, "highest_NQR_line_MHz": 0.101}, "Be2": {"Vzz_1e21_V_per_m2": 0.27, "asymmetry": 0.51, "Vzz_axis": "along c", "isotope": "9Be", "quadrupole_coupling_size_MHz": 0.347, "highest_NQR_line_MHz": 0.181}, "Be3": {"Vzz_1e21_V_per_m2": 0.19, "asymmetry": 0.72, "Vzz_axis": "at right angles to c", "isotope": "9Be", "quadrupole_coupling_size_MHz": 0.242, "highest_NQR_line_MHz": 0.131}}}, "structure": {"cell": {"a": 7.3, "c": 4.198}, "sites": [["Ta", "2a", 0, 0, 0], ["Be", "8f", 0.25, 0.25, 0.25], ["Be", "8i", 0.3519, 0, 0], ["Be", "8j", 0.2842, 0.5, 0]], "relaxed_in": "r²SCAN", "starting_structure": "a calculated one from the Materials Project"}, "ground_state": {"method": "r²SCAN", "program": "dft", "energy_above_hull_meV_per_atom": 0, "magnetic_order": "none"}, "notes_on_the_results": {"notes": ["At Ta, a coarser mesh of k-points may change the gradient by up to a quarter, or by 0.04 × 10²¹ V/m² where it is small."]}, "run_times": {"this_property": ["r²SCAN single point with electric field gradients (13 atoms, 2,048 k-points): 5 s on 16 vCPUs (AMD EPYC).", "r²SCAN single point with electric field gradients (13 atoms, 768 k-points): 6 s on 4 vCPUs (AMD EPYC).", "Together these used 1.7 vCPU-minutes."]}}